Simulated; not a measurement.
{"material": "A free film of monoclinic (P2₁/c) HfO2 with (-101) faces, 3 layers of cations thick, at its crystal's own lattice, bare", "series": ["A free film of monoclinic (P2₁/c) HfO2 with (-101) faces, at its crystal's own lattice, bare. What changes is the thickness.", "A free film of HfO2 with faces that come from the fluorite cube's {110}, 3 layers of cations thick, at its crystal's own lattice, bare. What changes is the phase and its face.", "A free film of a compound in the phase monoclinic (P2₁/c) with (-101) faces, 3 layers of cations thick, at its crystal's own lattice, bare. What changes is the compound."], "method": "Plane-wave PAW DFT in VASP 6.6.1, with static nuclei and a 600 eV cutoff, on a neutral periodic film of Hf6O12 with 14 Å of vacuum and a dipole correction. It was cut from the crystal's r²SCAN+rVV10 structure (indexed on a cell of 5.087, 5.183 and 5.249 Å at 90.0°, 99.3° and 90.0°), with a face of 5.183 × 6.693 Å at 90.0°. Energies are on a 2×1 k-mesh that is shifted off Γ. Levels are on a 2×2 one with Γ, which can miss a band's edge, and so are HSE06's energies, as differences from r²SCAN+rVV10's. One-shot HSE06 is HSE06's energy and levels on r²SCAN+rVV10's orbitals, without self-consistency. There is no vibrational energy, substrate or electrode. The learned potential PET-MAD, with an electrostatic term of ours, relaxed 227 arrangements of a face on 1 cut between the layers of cations, with the inside held, and then 16 whole films. It also relaxed 6 starts made from the forms that like films take at another thickness or strain, in a smaller cell or in a like compound. With steps from PET-MAD, r²SCAN+rVV10 relaxed 5 structures, and this is the lowest. The others ended +0.00, +0.00, +0.00 and +0.01 eV from it. One that only DFT keeps may have little or no barrier against leaving its phase. No larger cell was searched, and no other phase unless this film or a like one fell into it. Every atom was free, with no symmetry. The other functionals' values are single points on that structure and on its crystal's. By our own marks, a film keeps its phase if at most a twentieth of its middle layers' bonds break, as few are new, and as vectors they lie within 0.42 Å of the crystal's on average. A bond that moves by over 1.2 Å counts as broken.", "known_errors": ["r²SCAN+rVV10's bare surface energies, as means over Wulff shapes, against 17 measured on oxides, nearly all by calorimetry on powders: 28% off on average (our mark is 25%), and 7 are too large in size; the changes between them are 79% off (mark 50%), and 37 of 49 go the right way. This missed our marks. The measurements disagree too: monoclinic ZrO2 has 3.45 J/m² by its heat of solution (Radha et al., 2009), and 1.93 by that of adsorbing water (Drazin and Castro, 2015).", "r²SCAN+rVV10's shifts of the outer atoms, against 18 from diffraction on TiO2, Al2O3, MgO and ZnO: 64% off on average (our mark is 40%), and 12 are too large in size; 16 of 18 have the right sign. This missed our marks.", "The crystals' ionisation energies in HSE06, one-shot or self-consistent, against 9 from photoemission on oxides and GaN: 7% off on average (our mark is 10%), and 3 are too large in size; the changes between them are 71% off (mark 50%), and 24 of 27 go the right way. This missed our marks.", "A search with twice the effort, from another seed, found a lower form, by over 0.02 J/m², in 0 of 40 bare films that keep their phase. The largest gain was 0.00 J/m², or 0% of their mean surface energy.", "The records give the forms so found, but a film with no such start may have missed as much.", "In PBEsol, Quantum ESPRESSO's energies for each area differ from VASP's by 1.1% on average, in 82 of our bare films.", "On average over the 348 of our bare HfO2 films that had both, one-shot HSE06 differs from self-consistent HSE06 by 0.3% in the energy for each area, +0.05 eV (+0.6%) in the ionisation energy and +0.13 eV (+2.5%) in the gap.", "Another code, our DFT code, with its own PAW files, puts the polar, antipolar and tetragonal crystals' r²SCAN+rVV10 energies over the monoclinic's within 2.1 meV per cation of VASP's, and within 3.5%."], "doubts": ["Some of these results are doubtful; see the notes after them."], "thickness_at_the_crystal's_density_nm": 0.59, "r²SCAN+rVV10_phase": "Of the 20 bonds that its middle has as cut, it has broken 2, and it has made 2 new. As vectors they lie 0.50 Å from the crystal's. The coordination there is 6.7. So it has left its phase, as it was cut.", "energies": {"about": "The film's energy over that of its crystal, for the area of its two faces, so it's their mean.", "excess_energy_J_per_m2": {"r²SCAN+rVV10": 1.655, "r²SCAN": 1.436, "PBEsol": 1.314, "LDA": 1.514, "one-shot HSE06": 1.289, "HSE06": 1.283, "spread_as_percent_of_the_main_value": 22}, "the_compound's_usual_phase": "monoclinic (P2₁/c)", "the_film's_energy_over_that_phase's_crystal_meV_per_cation": {"r²SCAN+rVV10": 1194.2, "r²SCAN": 1036.6, "PBEsol": 948.2, "LDA": 1092.5, "one-shot HSE06": 930.1, "HSE06": 926.2}}, "r²SCAN+rVV10_stress": {"about": "The film's stress beyond its crystal's, as the mean of its two faces. It's positive where a face would shrink, and x is along the cell's first axis.", "excess_stress_N_per_m": {"xx": -2.88, "yy": 3.04, "xy": -0.06}}, "levels_eV": {"the_top's_vacuum_over_the_bottom's": {"r²SCAN+rVV10": 0.0, "r²SCAN": 0.0, "PBEsol": 0.0, "LDA": 0.0, "HSE06": 0.0}, "about_the_edges": "Against the vacuum beside each face. The film's own edges are its last filled and first empty levels, wherever in the film they lie.", "the_film's_own_edges": {"r²SCAN+rVV10": {"top": {"ionisation_energy": 7.23, "electron_affinity": 2.68}, "bottom": {"ionisation_energy": 7.23, "electron_affinity": 2.68}, "gap": 4.55}, "one-shot HSE06": {"top": {"ionisation_energy": 7.98, "electron_affinity": 2.24}, "bottom": {"ionisation_energy": 7.98, "electron_affinity": 2.24}, "gap": 5.74}, "HSE06": {"top": {"ionisation_energy": 7.95, "electron_affinity": 2.32}, "bottom": {"ionisation_energy": 7.95, "electron_affinity": 2.32}, "gap": 5.62}}}, "r²SCAN+rVV10_structure": {"about": "Coordinations are Hoppe's effective ones, with their weighted bond lengths. An anion's charge is Bader's, with its hydrogens'. A face's anions are those down to 1.2 Å under its outer layer of cations.", "space_group_within_0.05_A": "P-1", "its_cut_leaves_two_like_faces": true, "the_crystal": {"coordination": 6.8, "bond_A": 2.125, "bader_charge_e": 2.65, "anions": ["4 O on 3 cations at 2.08 Å, -1.30 e", "4 O on 4 cations at 2.19 Å, -1.35 e"]}, "layers_of_cations_from_the_top": {"coordination": [5.1, 6.7, 5.1], "bond_A": [2.063, 2.119, 2.063], "bader_charge_e": [2.59, 2.62, 2.59]}, "spacings_between_them_A": [1.667, 1.666], "their_changes_from_the_crystal's_percent": [-15.3, -15.4], "each_face's_anions_and_any_foreign_ones_inside": {"top": ["1 O on 2 cations at 1.99 Å, -1.27 e", "3 O on 3 cations at 2.10 Å, -1.29 e"], "bottom": ["1 O on 2 cations at 1.99 Å, -1.27 e", "3 O on 3 cations at 2.10 Å, -1.29 e"]}, "cell_A": [[5.183, 0.0, 0.0], [0.0, 6.693, 0.0], [0.0, 0.0, 19.3]], "fractional_positions": {"O": "0.4643 0.1170 0.6380; 0.7193 0.6665 0.6145; 0.2377 0.6166 0.5987; 0.8790 0.3239 0.5586; 0.3684 0.2297 0.5083; 0.7356 0.9199 0.5044; 0.2073 0.8741 0.4956; 0.5745 0.5645 0.4917; 0.0639 0.4701 0.4414; 0.7051 0.1773 0.4013; 0.2236 0.1273 0.3855; 0.4789 0.6768 0.3620", "Hf": "0.5090 0.3817 0.5891; 0.4668 0.8699 0.5836; 0.9502 0.6334 0.5253; 0.9928 0.1605 0.4747; 0.4762 0.9239 0.4164; 0.4340 0.4122 0.4110"}}, "notes_on_the_results": {"doubts": ["This film has left the phase that it was cut from, so its values are those of what it became, and its energy for each area isn't that phase's surface energy. "]}, "run_times": ["a crystal's r²SCAN+rVV10 relaxation in VASP, with steps from PET-MAD, 3 runs (12 to 24 atoms): 415 to 482 s each on 16 vCPUs (AMD EPYC).", "a search of the faces with the learned potential PET-MAD, 2 runs (18 atoms): 121 to 206 s each on 16 vCPUs (AMD EPYC).", "a film's r²SCAN+rVV10 relaxation in VASP, with steps from PET-MAD, 5 runs (18 atoms): 177 to 1,054 s each on 8 vCPUs (AMD EPYC, Intel Xeon).", "relaxations with the learned potential PET-MAD (18 atoms): 27 s on 8 vCPUs (AMD EPYC).", "a film's single points in VASP, in r²SCAN+rVV10, r²SCAN, PBEsol and the LDA, with Bader's charges by critic2 (18 atoms): 223 s on 8 vCPUs (AMD EPYC).", "a film's one-shot HSE06 single point in VASP, after one in r²SCAN+rVV10 (18 atoms): 154 s on 16 vCPUs (AMD EPYC).", "a film's HSE06 single point in VASP, after one in r²SCAN+rVV10 (18 atoms): 560 s on 16 vCPUs (AMD EPYC).", "a crystal's single points in VASP, in r²SCAN+rVV10, r²SCAN, PBEsol and the LDA, with Bader's charges by critic2 (12 atoms): 165 s on 8 vCPUs (Intel Xeon).", "a crystal's one-shot HSE06 single point in VASP, after one in r²SCAN+rVV10, 2 runs (12 atoms): 103 to 135 s each on 8 vCPUs (AMD EPYC, Intel Xeon).", "a crystal's HSE06 single point in VASP, after one in r²SCAN+rVV10 (12 atoms): 998 s on 16 vCPUs (AMD EPYC).", "a crystal's single points in VASP, in r²SCAN+rVV10, r²SCAN, PBEsol and the LDA, with Bader's charges by critic2 (12 atoms): 176 s on 16 vCPUs (AMD EPYC).", "a crystal's HSE06 single point in VASP, after one in r²SCAN+rVV10 (12 atoms): 583 s on 32 vCPUs (AMD EPYC).", "a crystal's r²SCAN+rVV10 relaxation in VASP, with steps from PET-MAD, 6 runs (12 atoms): 264 to 519 s each on 8 vCPUs (AMD EPYC)."]}